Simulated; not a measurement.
{"material": "amorphous SiO₂/largely crystalline HfO₂ with an oxide layer of 75% P and 25% Sr", "family": "dipole layers between amorphous silica and largely crystalline hafnia", "design": {"dopant": "Sr", "codopant": "P", "share": 75}, "added_cations_1e14_per_cm2": {"P": 5.44, "Sr": 1.81}, "method": "Learned potentials made this structure. NEP89 quenched the two films, and PET-MAD relaxed them, and then, with every mass set to 25 u, melted the middle of the stack at 5000 K, held it at 3200 K for 4.5 ps, cooled it to 1400 K in 9 ps and then to 100 K, and relaxed it. r²SCAN at 500 eV (PAW, Γ point, dipole correction) then relaxed it for up to 12 steps, towards 0.12 eV/Å. Atoms tagged 0 stayed where the potentials put them, and those tagged 2 moved as one body. The undoped stacks' and crystalline oxides' values were calculated beforehand in the DFT code, with the same PAW files. A threshold shift is the vacuum step of a blank, which is the same stack with a layer of HfO₂, less this stack's. In trials with P alone, no chain of bonds joined the silica to the hafnia in 3 of 16 cells. The shift of such a cell is that of two separate faces with the oxide between them, and not of a bonded gate stack.", "check_against_measurements": "This method missed its check: for six elements, differences between mean shifts were 0.32 V off, where 0.25 was allowed and predicting no change gives 0.44. That supports a large change's direction, and not its size. The other quantities are unchecked. No measured shift was compared for P. Measured with Sr alone, in other stacks: the most negative of five caps of unknown dose (Kirsch et al., Applied Physics Letters, 2008), whose shifts were 0.25 to 0.6 V in size (Sivasubramani et al., VLSI Symposium 2007).", "limits": "There is no silicon channel, gate metal or fixed charge, and the layer was put at the interface by hand. The potentials have no explicit long-range electrostatics. PET-MAD's energies favour large dipoles more than r²SCAN's do, so it probably exaggerates differences between layers. The slab's free faces can set its gap. The melt's height is fixed by an assumed volume for each oxide, which the added thickness mostly repeats.", "note": "This is one small glass. Its step scatters from glass to glass by 0.6 to 1.2 V, depending on the layer, so only the mean of many is a prediction. A state's shares are as the DFT code divides it among the atoms, and another division would give other shares.", "zero_of_the_shifts": "The blank only adds HfO₂ to HfO₂, which should shift nothing, yet its vacuum step lies 0.26 ± 0.05 V from that of the stack with no layer, for an unknown cause. So the zero of these shifts is unsure by about that much, and those from the blank were mostly more negative than the measured ones.", "threshold_shift_of_all_cells_V": {"mean": -0.526, "standard_error": 0.096, "cells": 126, "mean_from_the_stack_with_no_layer": -0.262}, "r2SCAN": {"vacuum_step_hafnia_less_silica_eV": -2.012, "slab_gap_eV": 2.647, "highest_filled_state_shares": {"O": 0.95, "Si": 0.04, "Hf": 0.0, "P": 0.0, "Sr": 0.01}, "lowest_empty_state_shares": {"O": 0.44, "Si": 0.0, "Hf": 0.56, "P": 0.0, "Sr": 0.0}, "threshold_shift_V": 0.594, "largest_force_left_eV_per_angstrom": 0.122, "dopants": {"P": {"effective_coordination_number": 3.92, "oxygen_bond_angstrom": 1.535, "share_of_its_oxygens_on_Si": 0.17, "share_of_its_oxygens_on_Hf": 0.62}, "Sr": {"effective_coordination_number": 4.96, "oxygen_bond_angstrom": 2.506, "share_of_its_oxygens_on_Si": 0.1, "share_of_its_oxygens_on_Hf": 0.4}}, "Si_O_Si_bridges": 45, "oxygens_on_one_Si": 6, "O_O_bonds": 0}, "structure_from_the_learned_potentials": {"cell_angstrom": [10.5, 10.5, 30.0], "elements": "O O O O O O Si O O O O O Si Si O O Si O O Si O O Si Si O O O Si O Si Si O O O O O Si O O O Si O O Si Si Si O Si Si Si Si Si O O Si Si O O O O O Si O O Si O O O O O O O Hf O Hf Hf O Hf Hf Hf O Hf O O O O O O O Hf Hf O Hf Hf O O O O Hf O O O Hf O O O O Hf O O O O O Hf O O O Hf Hf Hf O Hf O O O Hf Hf O O O O O O O O O O Hf Hf O O O Hf O O O O O P P O Sr O O O O O O O O O O O Sr P P P O P", "tags": "1101110100001111010000111111010101100110101000101111100111111001100000012111212122221221212121112122112121121112211121111222212211221222212111221111111111111111111111111", "positions_angstrom": [[8.025, 3.051, 11.947], [3.094, 9.811, 12.554], [5.738, 10.232, 6.224], [5.016, 5.459, 13.622], [2.768, 3.129, 12.009], [4.327, 1.515, 10.502], [6.43, 6.566, 7.452], [1.74, 5.121, 13.558], [1.25, 0.537, 7.337], [0.655, 1.933, 5.216], [3.642, 8.702, 6.662], [6.142, 5.999, 8.974], [4.227, 2.504, 11.799], [5.252, 7.071, 9.888], [10.071, 1.264, 8.952], [5.762, 9.538, 12.585], [0.728, 7.141, 7.853], [2.18, 1.847, 9.404], [9.621, 7.134, 5.306], [8.644, 1.46, 8.191], [10.139, 5.967, 7.61], [3.02, 0.403, 5.544], [5.622, 5.248, 12.097], [9.495, 9.986, 11.909], [7.145, 5.793, 11.899], [0.518, 9.714, 11.498], [9.797, 6.698, 11.556], [1.533, 4.164, 12.335], [0.461, 9.756, 5.111], [6.686, 9.566, 11.242], [0.999, 1.764, 8.373], [4.757, 6.277, 11.196], [2.16, 6.698, 7.2], [0.834, 7.268, 9.45], [6.763, 0.665, 10.928], [4.944, 6.432, 6.738], [1.363, 0.512, 5.72], [7.889, 2.326, 9.357], [9.241, 0.988, 11.443], [7.773, 0.113, 7.965], [3.348, 0.715, 9.513], [8.379, 9.39, 5.794], [8.929, 2.648, 14.454], [7.14, 9.61, 6.852], [4.124, 10.233, 6.601], [3.674, 7.267, 7.373], [4.624, 1.478, 13.001], [10.28, 2.947, 6.201], [0.826, 6.621, 10.933], [8.575, 6.251, 12.545], [2.062, 9.24, 11.45], [7.941, 1.804, 10.912], [1.332, 5.097, 10.958], [0.056, 8.493, 7.257], [9.87, 8.713, 5.805], [4.494, 10.371, 13.16], [8.254, 9.1, 11.291], [1.887, 7.631, 11.707], [5.325, 3.71, 11.682], [8.196, 7.502, 13.516], [9.054, 4.998, 13.42], [9.252, 5.818, 6.254], [8.962, 2.128, 6.739], [5.969, 8.499, 10.239], [9.206, 3.403, 13.061], [9.746, 4.379, 5.61], [3.961, 7.389, 8.968], [6.796, 8.162, 7.515], [7.65, 5.815, 6.659], [4.055, 0.388, 8.095], [0.745, 3.134, 7.517], [2.713, 9.82, 10.066], [5.213, 6.663, 23.359], [3.904, 6.912, 18.887], [3.496, 2.847, 17.134], [6.872, 3.636, 20.68], [5.212, 2.779, 24.832], [7.019, 7.41, 20.522], [3.463, 4.075, 24.462], [7.923, 3.058, 16.119], [1.713, 2.78, 24.834], [6.964, 9.326, 24.46], [10.463, 0.296, 23.074], [6.963, 2.825, 22.878], [2.017, 9.435, 15.167], [5.216, 8.031, 24.83], [5.213, 10.471, 24.884], [4.198, 4.318, 18.524], [3.461, 2.824, 22.877], [3.477, 5.805, 20.49], [3.463, 9.326, 24.46], [6.674, 2.109, 19.362], [6.961, 4.075, 24.462], [0.083, 4.311, 20.798], [3.085, 1.792, 18.907], [2.043, 1.291, 21.254], [3.463, 0.297, 23.07], [4.856, 1.118, 21.268], [8.711, 6.661, 23.36], [10.466, 8.076, 22.873], [5.083, 6.672, 21.328], [8.46, 8.669, 19.984], [10.463, 9.323, 24.461], [2.165, 4.156, 20.785], [3.464, 5.548, 23.073], [8.957, 6.542, 17.544], [3.037, 9.638, 19.582], [1.713, 6.661, 23.358], [0.355, 2.71, 19.437], [8.788, 3.59, 21.042], [7.696, 1.319, 17.167], [8.714, 8.03, 24.831], [8.713, 10.472, 24.889], [5.774, 5.565, 18.009], [4.909, 4.059, 21.063], [6.388, 7.551, 18.44], [10.464, 2.823, 22.88], [1.461, 0.528, 19.47], [10.277, 7.975, 20.582], [3.542, 2.664, 20.649], [5.494, 8.986, 20.501], [5.214, 1.412, 23.359], [3.464, 8.074, 22.875], [1.713, 5.221, 24.885], [5.213, 5.221, 24.887], [4.726, 8.734, 18.519], [1.713, 1.411, 23.362], [8.714, 2.781, 24.835], [5.398, 5.954, 16.011], [6.865, 5.42, 19.825], [8.709, 5.221, 24.888], [6.962, 5.547, 23.072], [8.814, 6.613, 21.326], [6.967, 8.076, 22.874], [1.713, 8.03, 24.829], [6.966, 0.299, 23.072], [1.714, 10.471, 24.887], [3.955, 9.79, 21.286], [10.462, 4.075, 24.464], [4.439, 10.097, 14.756], [1.734, 6.756, 21.2], [0.943, 6.018, 17.006], [8.715, 1.413, 23.363], [10.461, 5.548, 23.074], [0.189, 3.212, 12.443], [6.124, 10.339, 18.331], [10.456, 5.553, 19.312], [6.481, 3.906, 14.854], [6.426, 1.299, 18.054], [0.3, 2.592, 17.859], [7.031, 4.253, 17.405], [8.542, 9.009, 17.507], [9.337, 9.76, 13.511], [7.639, 9.201, 15.28], [0.362, 9.834, 20.504], [9.898, 8.099, 15.281], [1.521, 3.247, 17.235], [0.363, 1.037, 17.762], [2.974, 1.102, 16.126], [3.759, 9.338, 16.933], [5.348, 1.97, 17.219], [0.279, 7.858, 18.605], [4.046, 3.957, 15.471], [1.541, 6.996, 14.889], [3.194, 10.142, 15.728], [8.756, 8.637, 14.467], [5.25, 4.791, 15.015], [9.581, 3.253, 17.286], [10.391, 6.45, 17.966]]}, "structure_after_r2SCAN": {"cell_angstrom": [10.5, 10.5, 30.0], "elements": "O O O O O O Si O O O O O Si Si O O Si O O Si O O Si Si O O O Si O Si Si O O O O O Si O O O Si O O Si Si Si O Si Si Si Si Si O O Si Si O O O O O Si O O Si O O O O O O O Hf O Hf Hf O Hf Hf Hf O Hf O O O O O O O Hf Hf O Hf Hf O O O O Hf O O O Hf O O O O Hf O O O O O Hf O O O Hf Hf Hf O Hf O O O Hf Hf O O O O O O O O O O Hf Hf O O O Hf O O O O O P P O Sr O O O O O O O O O O O Sr P P P O P", "tags": "1101110100001111010000111111010101100110101000101111100111111001100000012111212122221221212121112122112121121112211121111222212211221222212111221111111111111111111111111", "positions_angstrom": [[8.154, 2.948, 12.041], [3.117, 9.762, 12.692], [5.738, 10.232, 6.224], [5.419, 5.292, 13.718], [2.901, 3.104, 11.964], [4.419, 1.531, 10.446], [6.43, 6.566, 7.452], [1.916, 5.061, 13.527], [1.25, 0.537, 7.337], [0.655, 1.933, 5.216], [3.642, 8.702, 6.662], [6.142, 5.999, 8.974], [4.352, 2.479, 11.77], [5.262, 7.053, 9.899], [10.078, 1.244, 8.938], [5.796, 9.468, 12.513], [0.728, 7.141, 7.853], [2.188, 1.84, 9.403], [9.621, 7.134, 5.306], [8.644, 1.46, 8.191], [10.139, 5.967, 7.61], [3.02, 0.403, 5.544], [5.824, 5.193, 12.108], [9.529, 9.911, 11.943], [7.342, 5.733, 11.87], [0.573, 9.611, 11.643], [9.958, 6.674, 11.631], [1.673, 4.137, 12.288], [0.461, 9.756, 5.111], [6.751, 9.516, 11.2], [0.999, 1.764, 8.373], [4.912, 6.258, 11.272], [2.16, 6.698, 7.2], [0.848, 7.265, 9.451], [6.853, 0.622, 10.936], [4.944, 6.432, 6.738], [1.363, 0.512, 5.72], [7.94, 2.324, 9.399], [9.337, 0.903, 11.422], [7.773, 0.113, 7.965], [3.379, 0.736, 9.519], [8.379, 9.39, 5.794], [9.287, 2.537, 14.496], [7.14, 9.61, 6.852], [4.124, 10.233, 6.601], [3.674, 7.267, 7.373], [4.702, 1.424, 12.969], [10.28, 2.947, 6.201], [0.948, 6.603, 10.926], [8.74, 6.179, 12.591], [2.134, 9.222, 11.518], [8.039, 1.756, 10.94], [1.466, 5.083, 10.926], [0.056, 8.493, 7.257], [9.87, 8.713, 5.805], [4.579, 10.318, 13.15], [8.31, 9.02, 11.286], [2.051, 7.597, 11.659], [5.469, 3.671, 11.666], [8.333, 7.402, 13.598], [9.203, 4.915, 13.459], [9.252, 5.818, 6.254], [8.962, 2.128, 6.739], [6.008, 8.479, 10.188], [9.388, 3.33, 13.09], [9.746, 4.379, 5.61], [3.961, 7.389, 8.968], [6.796, 8.162, 7.515], [7.65, 5.815, 6.659], [4.055, 0.388, 8.095], [0.745, 3.134, 7.517], [2.771, 9.868, 10.164], [6.018, 6.463, 23.497], [4.708, 6.717, 19.052], [4.193, 2.687, 17.288], [7.661, 3.529, 20.84], [6.017, 2.579, 24.971], [7.812, 7.248, 20.596], [4.268, 3.875, 24.601], [8.385, 2.814, 16.23], [2.518, 2.58, 24.973], [7.769, 9.126, 24.598], [11.268, 0.096, 23.212], [7.768, 2.625, 23.016], [2.5, 9.261, 15.669], [6.02, 7.831, 24.968], [6.018, 10.271, 25.023], [4.99, 4.136, 18.598], [4.266, 2.624, 23.016], [4.287, 5.611, 20.641], [4.268, 9.125, 24.598], [7.36, 2.058, 19.487], [7.766, 3.875, 24.601], [0.876, 4.118, 20.858], [3.87, 1.645, 19.072], [2.84, 1.088, 21.391], [4.268, 0.097, 23.209], [5.656, 0.92, 21.415], [9.516, 6.461, 23.499], [11.271, 7.876, 23.012], [5.902, 6.474, 21.47], [9.276, 8.482, 20.051], [11.268, 9.123, 24.6], [2.942, 3.945, 20.916], [4.269, 5.348, 23.212], [9.898, 6.498, 17.58], [3.826, 9.471, 19.686], [2.518, 6.461, 23.496], [1.048, 2.516, 19.512], [9.578, 3.418, 21.184], [8.437, 1.034, 17.425], [9.518, 7.83, 24.97], [9.518, 10.272, 25.028], [6.519, 5.443, 18.061], [5.685, 3.891, 21.209], [7.161, 7.415, 18.521], [11.269, 2.623, 23.019], [2.235, 0.353, 19.593], [11.078, 7.805, 20.722], [4.342, 2.47, 20.817], [6.275, 8.782, 20.631], [6.019, 1.212, 23.498], [4.269, 7.874, 23.014], [2.518, 5.021, 25.024], [6.018, 5.021, 25.025], [5.472, 8.548, 18.606], [2.518, 1.211, 23.5], [9.519, 2.58, 24.973], [5.907, 5.732, 16.113], [7.633, 5.261, 19.908], [9.514, 5.021, 25.027], [7.766, 5.347, 23.211], [9.602, 6.443, 21.453], [7.772, 7.876, 23.013], [2.518, 7.83, 24.967], [7.77, 0.099, 23.21], [2.519, 10.271, 25.026], [4.745, 9.606, 21.395], [11.267, 3.875, 24.602], [4.746, 9.988, 14.722], [2.531, 6.553, 21.346], [1.86, 5.901, 17.124], [9.52, 1.213, 23.502], [11.266, 5.348, 23.213], [0.331, 3.186, 12.378], [6.551, 10.353, 18.543], [11.261, 5.361, 19.379], [6.928, 3.689, 14.942], [7.124, 1.198, 18.206], [0.954, 2.337, 17.927], [7.893, 4.303, 17.366], [9.45, 8.913, 17.544], [9.253, 9.746, 13.544], [8.037, 8.935, 15.577], [1.174, 9.657, 20.663], [10.323, 8.041, 15.034], [2.196, 2.992, 17.332], [1.066, 0.776, 17.913], [3.76, 0.818, 16.532], [4.628, 8.983, 16.909], [6.269, 2.018, 17.21], [1.205, 7.684, 18.791], [4.517, 3.763, 15.562], [1.951, 6.895, 14.906], [3.804, 9.901, 15.962], [8.991, 8.514, 14.509], [5.721, 4.596, 15.09], [10.227, 2.908, 17.291], [11.298, 6.323, 18.077]]}, "run_times": ["melt and quench of 2 cells with the learned potential PET-MAD, 64 runs (169 atoms): 3,320 to 8,867 s each on 4 vCPUs (AMD EPYC).", "r²SCAN relaxation, 127 runs (169 atoms): 142 to 1,340 s each on 16 vCPUs (AMD EPYC, Intel Xeon).", "HSE06 single point, 4 runs (169 atoms): 420 to 1,516 s each on 16 vCPUs (AMD EPYC, Intel Xeon)."]}